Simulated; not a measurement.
{"formula": "LaNiC2", "space_group": "Amm2", "property": "relaxed structure and ground state", "method": {"name": "revPBE+D3", "program": "dft", "in_general": "The crystal is relaxed with density functional theory in a plane-wave PAW code, using revPBE+D3, with spin. That is revPBE, a GGA functional, with the D3(BJ) correction for dispersion forces. DFT starts from a learned potential's guess (PET-MAD or PET-OMat) where that lies near the starting structure, and from the starting structure too where the guess goes far. A few collinear magnetic orders are tried wherever a moment survives, and the relaxation keeps the starting symmetry unless such an order lowers it. All this is at 0 K, for perfectly ordered crystals, without zero-point energy, spin–orbit coupling or a Hubbard U."}, "structure": {"cell": {"a": 3.928, "b": 4.538, "c": 6.08}, "sites": [["La", "2a", 0, 0, 0], ["Ni", "2b", 0.5, 0, 0.388], ["C", "4e", 0.5, 0.1504, 0.6981]], "relaxed_in": "revPBE+D3", "starting_structure": "a calculated one from the Materials Project", "before_relaxation": {"space_group": "Amm2", "cell": {"a": 3.997, "b": 4.539, "c": 6.119}, "sites": [["La", "2a", 0, 0, 0], ["Ni", "2b", 0.5, 0, 0.389], ["C", "4e", 0.5, 0.1496, 0.6991]]}}, "values": {"volume_Å3_per_atom": 13.55, "density_g_per_cm3": 6.79, "formation_energy_eV_per_atom": -0.254, "band_gap_eV": 0.0, "magnetic_order": "none"}, "notes_on_the_results": {"notes": ["Relaxed LaNiC₂: space group Amm2, 4 atoms in the primitive cell, 13.55 Å³ per atom, 6.79 g/cm³", "Neighbours: La has 8 C (4 at 2.77 and 4 at 2.80 Å), 6 Ni (2 at 3.07 and 4 at 3.08 Å) and 4 La at 3.79 Å. Ni has 4 C (2 at 1.96 and 2 at 2.01 Å) and 6 La (2 at 3.07 and 4 at 3.08 Å). C has 1 C at 1.37 Å, 2 Ni at 1.96 and 2.01 Å and 4 La (2 at 2.77 and 2 at 2.80 Å). The shortest Ni–Ni distance is 3.79 Å.", "Formation energy: −0.254 eV per atom, from double hcp La (space group P6_3/mmc), ferromagnetic fcc Ni (space group Fm-3m) and graphite (space group P6_3/mmc).", "Magnetism: no moments. No lower state came from starting with parallel or opposed spins.", "Band gap (revPBE+D3): none, so it is a metal. The density of states at the Fermi level, averaged over about 0.1 eV, is 0.55 per eV per atom."]}, "run_times": {"this_calculation": ["revPBE+D3 single point, 11 runs: from 4 s (4 atoms, 576 k-points, light settings) to 10 s (8 atoms, 300 k-points, spin-polarised, light settings) on 4 vCPUs (AMD EPYC), summing to 71 s.", "revPBE+D3 relaxation (4 atoms, 640 k-points, 6 steps): 16 s on 4 vCPUs (AMD EPYC).", "revPBE+D3 relaxation (4 atoms, 4,032 k-points, 6 steps): 12 s on 16 vCPUs (AMD EPYC).", "revPBE+D3 single point with band energies (4 atoms, 810 k-points, bands at 620 k-points): 9 s on 4 vCPUs (AMD EPYC).", "s-dftd3, D3 dispersion energies at several volumes (4 atoms): 2 s on 4 vCPUs (AMD EPYC).", "Together these used 9.7 vCPU-minutes."]}}